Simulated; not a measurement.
{"formula": "Cr3(PO4)2", "space_group": "P-1", "property": "electric field gradients and quadrupole couplings", "method": {"name": "r²SCAN+U (U = 1 eV on Cr)", "program": "dft", "known_error": "In our tests on 74 crystals, none a known magnet or with a U, 83 quadrupole couplings lay typically 10% from the measured ones, but small ones can be far off, and in four salts with nearly degenerate d orbitals Fe's Mössbauer splittings were mostly 1.6 to 3 times too large."}, "notes": ["The gradients are for atoms at rest. Vzz is the tensor's principal value of largest size. A coupling is the size of eQVzz/h, for the isotope's tabulated quadrupole moment Q (Stone, IAEA, INDC(NDS)-0833, 2021). A site's number counts its element's sites in the structure's order.", "The gradients are those of the magnetic state, whose order, uneven filling of the orbitals or slight distortion can give a site a gradient or an asymmetry that the structure's symmetry forbids. Where it makes a site's atoms differ, the largest is given. An NQR line leaves out the hyperfine field of that order, which would split it.", "The remaining notes are on the crystal's structure and ground state.", "In our tests on oxides, the gap in r²SCAN with a U missed measured ones by 0.5 eV on average, and was about as often too wide as too narrow.", "r²SCAN+U can choose the wrong magnetic order, or give one to a crystal that really has none."], "caution": "The crystal's structure or ground state is in some doubt; see the notes after the results.", "structure": {"cell": {"a": 4.929, "b": 5.5, "c": 6.355, "alpha": 74.17, "beta": 87.67, "gamma": 69.36}, "sites": [["Cr", "1a", 0, 0, 0], ["Cr", "2i", 0.273, 0.2164, 0.3205], ["P", "2i", 0.3615, 0.3393, 0.7826], ["O", "2i", 0.1626, 0.6214, 0.6638], ["O", "2i", 0.2336, 0.2309, 0.0019], ["O", "2i", 0.3332, 0.6674, 0.1704], ["O", "2i", 0.3714, 0.1385, 0.6459]], "relaxed_in": "r²SCAN+U (U = 1 eV on Cr)", "starting_structure": "a calculated one from the Open Quantum Materials Database"}, "values": {"sites": {"Cr1": {"Vzz_1e21_V_per_m2": 3.03, "asymmetry": 0.41, "isotope": "53Cr", "quadrupole_coupling_size_MHz": 11.0, "highest_NQR_line_MHz": 5.64}, "Cr2": {"Vzz_1e21_V_per_m2": 2.98, "asymmetry": 0.51, "isotope": "53Cr", "quadrupole_coupling_size_MHz": 10.8, "highest_NQR_line_MHz": 5.64}, "P": {"Vzz_1e21_V_per_m2": -2.89, "asymmetry": 0.44}, "O1": {"Vzz_1e21_V_per_m2": 8.55, "asymmetry": 0.37, "Vzz_axis": "towards a neighbouring P", "isotope": "17O", "quadrupole_coupling_size_MHz": 5.29, "highest_NQR_line_MHz": 1.55}, "O2": {"Vzz_1e21_V_per_m2": 9.64, "asymmetry": 0.7, "Vzz_axis": "towards a neighbouring P", "isotope": "17O", "quadrupole_coupling_size_MHz": 5.97, "highest_NQR_line_MHz": 1.66}, "O3": {"Vzz_1e21_V_per_m2": 8.68, "asymmetry": 0.51, "Vzz_axis": "towards a neighbouring P", "isotope": "17O", "quadrupole_coupling_size_MHz": 5.37, "highest_NQR_line_MHz": 1.54}, "O4": {"Vzz_1e21_V_per_m2": 9.05, "asymmetry": 0.44, "Vzz_axis": "towards a neighbouring P", "isotope": "17O", "quadrupole_coupling_size_MHz": 5.6, "highest_NQR_line_MHz": 1.62}}}, "ground_state": {"method": "r²SCAN+U", "program": "dft", "energy_above_hull_meV_per_atom": 40, "magnetic_order": "antiferromagnetic"}, "notes_on_the_results": {"notes": ["By Löwdin's projections, O2's p orbital along the axis of Vzz holds 1.56 electrons, and the two across it 1.79 each on average; O3's p orbital along the axis of Vzz holds 1.56 electrons, and the two across it 1.79 each on average; O4's p orbital along the axis of Vzz holds 1.56 electrons, and the two across it 1.79 each on average. These counts move charge from anions to cations, so they compare only between sites with like neighbours, and to about 0.03 electron. In our tests such counts followed large changes of a gradient, but not always those of about 10%.", "The remaining notes are on the crystal's structure and ground state.", "The electrons with a U may settle in several states, and this is the lowest that a search found in this cell."]}, "run_times": {"this_property": ["r²SCAN+U single point with electric field gradients (26 atoms, 160 k-points, spin-polarised): 64 s on 16 vCPUs (AMD EPYC).", "r²SCAN+U single point (26 atoms, 160 k-points, spin-polarised): 76 s on 16 vCPUs (AMD EPYC).", "Together these used 37 vCPU-minutes."]}}